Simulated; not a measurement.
{"formula": "CdInBr3", "space_group": "Pnma", "property": "dielectric response", "method": {"name": "r²SCAN perturbation theory for the field, and r²SCAN+rVV10 finite displacements for the vibrations, at 0 K", "program": "dft", "known_error": "In our tests against measurements, in r²SCAN, electronic permittivities of main-group and closed-shell compounds were typically 4% too high (65 crystals), and static ones from 20 to 40 were 16% off (20, mostly measured at room temperature)."}, "notes": ["The indices and the reflectance, at normal incidence, hold well below the gap and above the vibrations, and the polarisability is by Clausius and Mossotti's relation. A single permittivity is a mean over directions, and the single index and the reflectance follow from the mean electronic permittivity. The principal indices are listed lowest first, and the birefringence is their spread.", "Tensors have x along a and y in the plane of a and b, and a Born tensor is that of the atom at its site's listed position, with a row for each direction of the field. An element's sites are numbered in the structure's order.", "The listed frequencies are harmonic, at Γ and transverse, with each degenerate set given once. Stability away from Γ wasn't calculated.", "The remaining notes are on the crystal's structure and ground state.", "The gap of a halide in r²SCAN+rVV10 is typically 25 to 35% too narrow, by our tests."], "values": {"static_permittivity": 23.6, "electronic_permittivity": 4.98, "ionic_permittivity": 18.6, "refractive_index": 2.23, "principal_refractive_indices": [2.22, 2.234, 2.241], "birefringence": 0.022, "reflectance_below_the_gap": 0.145, "electronic_polarisability_Å3_per_formula_unit": 20.0, "static_permittivity_tensor": [[30.7, 0, 0], [0, 19.9, 0], [0, 0, 20.2]], "electronic_permittivity_tensor": [[4.99, 0, 0], [0, 5.02, 0], [0, 0, 4.93]], "born_charges_e": [{"site": "Cd", "mean": 2.59, "tensor": [[2.54, 0, 0.27], [0, 2.82, 0], [0.11, 0, 2.42]]}, {"site": "In", "mean": 2.26, "tensor": [[2.47, 0, 0.11], [0, 2.01, 0], [0.19, 0, 2.29]]}, {"site": "Br1", "mean": -1.45, "tensor": [[-1.37, 0, -0.28], [0, -1.31, 0], [-0.16, 0, -1.65]]}, {"site": "Br2", "mean": -1.63, "tensor": [[-1.42, 0, -0.25], [0, -1.84, 0], [-0.21, 0, -1.62]]}, {"site": "Br3", "mean": -1.78, "tensor": [[-2.21, 0, 0.35], [0, -1.68, 0], [0.21, 0, -1.44]]}], "infrared_active_frequencies_cm-1": [27, 34, 34, 43, 45, 46, 51, 61, 62, 79, 79, 80, 86, 100, 115, 119, 131, 139, 141, 146, 151, 171], "permittivity_that_each_adds": [0.0, 4.38, 1.77, 0.11, 1.02, 3.28, 1.2, 2.36, 2.52, 0.11, 0.07, 0.0, 0.01, 0.01, 0.03, 0.84, 0.38, 0.2, 0.05, 0.03, 0.25, 0.0], "other_optical_frequencies_cm-1": [24, 25, 27, 34, 36, 36, 38, 44, 46, 48, 49, 60, 62, 62, 68, 69, 71, 73, 79, 80, 81, 84, 86, 90, 106, 119, 120, 131, 131, 141, 141, 148, 150, 161, 169], "highest_polar_longitudinal_frequency_cm-1": 173}, "structure": {"cell": {"a": 9.42, "b": 4.086, "c": 15.302}, "sites": [["Cd", "4c", 0.167, 0.25, 0.0558], ["In", "4c", 0.4547, 0.25, 0.8236], ["Br", "4c", 0.0237, 0.25, 0.8941], ["Br", "4c", 0.1639, 0.25, 0.4932], ["Br", "4c", 0.2893, 0.25, 0.2148]], "relaxed_in": "r²SCAN+rVV10", "starting_structure": "a calculated one from the Materials Project"}, "ground_state": {"method": "r²SCAN+rVV10", "program": "dft", "energy_above_hull_meV_per_atom": 0, "magnetic_order": "none"}, "notes_on_the_results": {"notes": ["Of the 18.6 that the ions add to the mean permittivity, 4.38 comes from the vibration at 34 cm⁻¹ (kinetic energy 81% In and 18% Br), 3.28 from that at 46 cm⁻¹ (71% In and 23% Br) and 2.52 from that at 62 cm⁻¹ (69% Br and 23% In). The polar vibrations' mean frequency, weighted by what each adds and taken over inverse squares, is 45 cm⁻¹.", "The lowest optical vibration's kinetic energy is 81% In and 15% Br, and the highest one's 52% Cd and 47% Br.", "The structure's symmetry forbids piezoelectricity."]}, "run_times": {"this_property": ["r²SCAN+rVV10 finite-difference Γ-point phonons with their ground state (20 atoms, 36 k-points): 2.2 min on 16 vCPUs (AMD EPYC).", "r²SCAN DFPT permittivity and Born charges with their ground state (20 atoms, 36 k-points, further k-points of its own for the field's response): 38 s on 16 vCPUs (AMD EPYC).", "Together these used 45 vCPU-minutes."]}}